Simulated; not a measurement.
{"formula": "Zn4Se3S", "space_group": "R3m", "property": "point defect", "of": {"defect": "interstitial H"}, "method": {"name": "HSE06 supercell at one k-point, with the atoms held where r²SCAN left them after a search in PBEsol, and corrected for its size", "program": "VASP 6.6.1, with our DFT code for the band gap and the permittivities, and pydefect 0.10.1 for the correction", "known_error": "Hydrogen's levels were 0.09 eV from measured ones on average in eight semiconductors."}, "notes": ["Charges from +1 to −1 were calculated, in a supercell of 56 atoms whose images lie 10.5 Å apart. There, at one mean-value k-point, away from Γ, VASP relaxed eleven defect structures with PBEsol, and then, with r²SCAN, the best at each charge that the defect held. A relaxation stops, often at its first step in the second functional, once it is predicted to gain under 4 meV more in the first or 8 meV in the second, and that gain is counted. One that runs out of steps may have up to 50 meV left. The size correction (after Kumagai and Oba) uses a static permittivity of 9.2 to 9.3 by axis.", "Only its likeliest places were calculated, so a lower one may have been missed. Only the nearest neighbours are listed, so longer bonds may be left out.", "The remaining notes are on the crystal's structure and ground state.", "The gap in r²SCAN is typically 20 to 30% too narrow, by our tests."], "caution": "Some of these results are doubtful; see the notes after them.", "values": {"host_band_gap_eV": 2.47, "stable_charges": [1, -1], "transition_levels": [{"charges": "+1/-1", "above_valence_band_eV": 1.69, "below_conduction_band_eV": 0.79}]}, "structure": {"cell": {"a": 3.957, "c": 38.791}, "sites": [["Zn", "3a", 0, 0, 0], ["Zn", "3a", 0, 0, 0.2482], ["Zn", "3a", 0, 0, 0.4966], ["Zn", "3a", 0, 0, 0.7448], ["Se", "3a", 0, 0, 0.3114], ["Se", "3a", 0, 0, 0.5598], ["Se", "3a", 0, 0, 0.8081], ["S", "3a", 0, 0, 0.0602]], "relaxed_in": "r²SCAN", "starting_structure": "a calculated one from the Alexandria database"}, "ground_state": {"method": "r²SCAN", "program": "our DFT code", "energy_above_hull_meV_per_atom": 9, "magnetic_order": "none"}, "notes_on_the_results": {"notes": ["VASP then ran HSE06 on four of the defect's structures and on the perfect cell, with the atoms held. Those are the states that were stable in r²SCAN or might become so, and the hybrid hasn't tested any other charge. The valence-band top is the perfect cell's highest level, moved by r²SCAN's step from its k-point to the true top, and the gap of 2.5 eV is HSE06's by our DFT code.", "As the Fermi level rises through the gap, the defect's charge goes from +1 to −1. (+1/−1) lies 1.69 eV above the valence-band top and 0.79 eV below the conduction-band bottom. It takes more than one electron at once (negative U), and there the charge 0 lies 0.67 eV higher.", "Counting from the valence-band top, the study from r²SCAN's energies, in the same gap, has (+1/−1) at 1.56 eV.", "At a charge of +1, it has 1 S at 1.35 Å, and one Zn atom has moved 0.8 Å away from it. At a charge of −1, it has 2 Zn at 1.68 to 1.81 Å.", "HSE06 often makes so wide a gap too narrow, by a few tenths of an eV or, in the widest, by over 2 eV, so levels may lie further from one edge or both than is given, and one just inside the true gap may be missed."]}, "run_times": {"this_property": ["Our DFT code, r²SCAN single point (8 atoms, 64 k-points): 6 s on 4 vCPUs (Intel Xeon Platinum 8488C).", "Our DFT code, HSE06 single point (8 atoms, 64 k-points): 29 s on 16 vCPUs (AMD EPYC).", "Our DFT code, r²SCAN single point with band energies (8 atoms, 121 k-points, bands at 4 k-points): 11 s on 4 vCPUs (Intel Xeon Platinum 8488C).", "Our DFT code, r²SCAN DFPT Γ-point phonons, permittivity and Born charges with their ground state (8 atoms, 100 k-points, further k-points of its own for the field's response): 3.2 min on 4 vCPUs (AMD EPYC 7R32).", "pydefect, finite-size charge corrections, 17 runs: 3 s each on 4 vCPUs (AMD EPYC), summing to 51 s.", "Its runs, timed or not, include those on the perfect crystal, and the semilocal search for the defect's structures."]}}